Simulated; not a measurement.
{"material": "amorphous SiO₂/largely crystalline HfO₂ with an oxide layer of 75% Lu and 25% La", "family": "dipole layers between amorphous silica and largely crystalline hafnia", "design": {"dopant": "La", "codopant": "Lu", "share": 75}, "added_cations_1e14_per_cm2": {"La": 1.81, "Lu": 5.44}, "method": "Learned potentials made this structure. NEP89 quenched the two films, and PET-MAD relaxed them, and then, with every mass set to 25 u, melted the middle of the stack at 5000 K, held it at 3200 K for 4.5 ps, cooled it to 1400 K in 9 ps and then to 100 K, and relaxed it. r²SCAN at 500 eV (PAW, Γ point, dipole correction) then relaxed it for up to 12 steps, towards 0.12 eV/Å. Atoms tagged 0 stayed where the potentials put them, and those tagged 2 moved as one body. The undoped stacks' and crystalline oxides' values were calculated beforehand in the DFT code, with the same PAW files. A threshold shift is the vacuum step of a blank, which is the same stack with a layer of HfO₂, less this stack's.", "check_against_measurements": "This method missed its check: for six elements, differences between mean shifts were 0.32 V off, where 0.25 was allowed and predicting no change gives 0.44. That supports a large change's direction, and not its size. The other quantities are unchecked. No measured shift was compared for Lu.", "limits": "There is no silicon channel, gate metal or fixed charge, and the layer was put at the interface by hand. The potentials have no explicit long-range electrostatics. PET-MAD's energies favour large dipoles more than r²SCAN's do, so it probably exaggerates differences between layers. The slab's free faces can set its gap. The melt's height is fixed by an assumed volume for each oxide, which the added thickness mostly repeats.", "note": "This is one small glass. Its step scatters from glass to glass by 0.6 to 1.2 V, depending on the layer, so only the mean of many is a prediction. A state's shares are as the DFT code divides it among the atoms, and another division would give other shares.", "zero_of_the_shifts": "The blank only adds HfO₂ to HfO₂, which should shift nothing, yet its vacuum step lies 0.26 ± 0.05 V from that of the stack with no layer, for an unknown cause. So the zero of these shifts is unsure by about that much, and those from the blank were mostly more negative than the measured ones.", "threshold_shift_of_all_cells_V": {"mean": -0.294, "standard_error": 0.073, "cells": 128, "mean_from_the_stack_with_no_layer": -0.029}, "r2SCAN": {"vacuum_step_hafnia_less_silica_eV": -1.144, "slab_gap_eV": 4.11, "highest_filled_state_shares": {"O": 0.89, "Si": 0.03, "Hf": 0.01, "La": 0.0, "Lu": 0.07}, "lowest_empty_state_shares": {"O": 0.14, "Si": 0.0, "Hf": 0.11, "La": 0.75, "Lu": 0.0}, "threshold_shift_V": 0.26, "largest_force_left_eV_per_angstrom": 0.081, "dopants": {"La": {"effective_coordination_number": 6.29, "oxygen_bond_angstrom": 2.508, "share_of_its_oxygens_on_Si": 0.13, "share_of_its_oxygens_on_Hf": 0.93}, "Lu": {"effective_coordination_number": 4.85, "oxygen_bond_angstrom": 2.178, "share_of_its_oxygens_on_Si": 0.36, "share_of_its_oxygens_on_Hf": 0.68}}, "Si_O_Si_bridges": 43, "oxygens_on_one_Si": 10, "O_O_bonds": 0}, "structure_from_the_learned_potentials": {"cell_angstrom": [10.5, 10.5, 29.0], "elements": "O Si O O O O Si O O O Si O O Si O O Si Si Si O O Si O O O Si Si O Si O O O Si O O Si Si O O Si O Si O Si O O O O Si Si O O Si O O Si O O Si O O O O O O O Si O O O Si O O O Hf O O O O O Hf O O Hf O O Hf O O O Hf O O O Hf O O O Hf O Hf O O O O O O O O O O O Hf O O Hf Hf Hf O O Hf O O Hf Hf Hf Hf Hf Hf Hf O O O Hf Hf Hf O O O O O O Hf O La O Lu O O La O O Lu O O Lu O O Lu Lu O Lu O O", "tags": "01001000101100110111010010110011010010011000100000010010000101110110111111221222111211221221211221211122211212222211212222212122211111112111121211111111111111111111", "positions_angstrom": [[7.891, 5.193, 6.43], [9.332, 1.743, 10.445], [6.822, 0.282, 8.16], [1.609, 0.13, 8.111], [1.584, 2.152, 10.435], [0.536, 1.276, 5.989], [8.693, 3.921, 7.094], [8.406, 7.182, 8.132], [2.628, 0.068, 10.511], [0.491, 7.145, 8.024], [8.853, 4.654, 10.214], [7.808, 1.797, 9.968], [2.058, 3.404, 5.48], [9.74, 7.282, 9.07], [9.678, 6.065, 10.209], [7.107, 8.836, 9.931], [4.563, 2.6, 8.369], [8.112, 5.677, 16.515], [3.262, 5.391, 11.92], [7.359, 4.848, 10.806], [5.439, 8.671, 7.863], [10.022, 9.342, 11.401], [3.94, 5.146, 5.342], [1.858, 6.798, 5.751], [2.914, 5.622, 10.326], [4.308, 0.776, 6.04], [6.064, 5.815, 11.052], [8.773, 8.543, 12.044], [6.03, 9.64, 9.014], [7.02, 7.79, 5.957], [2.774, 6.587, 12.9], [3.627, 1.639, 12.402], [7.302, 1.797, 8.426], [10.05, 8.688, 9.872], [4.41, 7.724, 5.596], [0.564, 7.515, 6.428], [7.227, 8.594, 11.55], [9.622, 7.086, 5.8], [4.414, 2.258, 5.292], [3.074, 1.602, 10.898], [0.82, 9.166, 12.283], [1.221, 1.483, 8.913], [6.127, 2.892, 8.467], [3.434, 6.524, 6.078], [1.724, 4.493, 16.72], [3.928, 3.719, 7.414], [5.436, 10.142, 5.683], [4.317, 1.161, 7.632], [8.194, 6.815, 6.551], [3.628, 3.622, 5.825], [8.135, 2.38, 7.142], [6.972, 4.602, 15.961], [0.884, 2.815, 6.41], [3.536, 6.479, 7.687], [10.109, 1.427, 9.072], [1.424, 10.497, 6.489], [8.848, 4.271, 8.655], [2.868, 0.084, 5.752], [5.616, 8.594, 6.247], [9.575, 3.327, 11.046], [0.703, 9.109, 6.17], [6.577, 7.124, 11.836], [2.578, 4.09, 12.669], [4.952, 10.209, 10.017], [10.112, 3.799, 6.321], [4.014, 2.443, 9.876], [3.777, 6.579, 9.287], [1.507, 2.741, 7.926], [5.339, 6.219, 9.638], [3.96, 9.096, 12.196], [3.708, 9.371, 10.653], [3.378, 8.084, 9.756], [0.426, 3.819, 19.182], [6.334, 8.299, 19.724], [9.919, 0.681, 22.179], [8.172, 10.064, 21.892], [9.531, 2.32, 14.597], [6.42, 9.742, 23.704], [8.17, 7.341, 21.7], [8.167, 2.091, 21.693], [8.139, 7.267, 19.584], [10.073, 0.911, 19.89], [7.576, 10.497, 17.669], [4.668, 8.595, 23.281], [9.528, 5.906, 20.077], [5.765, 2.25, 13.984], [1.168, 8.597, 23.285], [1.168, 4.818, 21.895], [4.169, 5.653, 17.942], [4.668, 10.065, 21.889], [8.168, 3.342, 23.279], [6.454, 5.81, 20.147], [8.169, 4.816, 21.892], [1.212, 6.886, 18.349], [9.64, 0.272, 17.961], [2.92, 2.05, 23.648], [2.923, 7.301, 23.657], [5.888, 3.335, 18.486], [6.419, 5.93, 22.183], [3.735, 8.581, 19.1], [4.807, 6.85, 19.524], [6.954, 0.019, 14.926], [4.666, 4.817, 21.893], [6.415, 7.302, 23.652], [6.418, 2.05, 23.646], [1.505, 7.578, 15.281], [3.004, 3.285, 19.189], [4.665, 7.342, 21.697], [2.874, 0.863, 20.092], [4.666, 2.091, 21.692], [9.915, 2.048, 23.651], [1.168, 10.066, 21.892], [2.918, 0.681, 22.177], [1.165, 7.344, 21.702], [4.518, 0.726, 18.043], [4.687, 2.073, 19.533], [8.17, 8.594, 23.283], [1.286, 2.027, 19.572], [2.917, 9.743, 23.705], [1.165, 2.093, 21.695], [4.667, 3.342, 23.278], [9.92, 9.741, 23.708], [9.916, 7.299, 23.661], [1.846, 8.287, 19.557], [9.918, 5.932, 22.186], [5.094, 4.278, 16.796], [1.167, 3.344, 23.281], [6.42, 0.679, 22.177], [2.917, 5.932, 22.185], [5.857, 9.844, 18.56], [0.365, 4.464, 14.397], [1.107, 9.517, 18.165], [6.21, 0.783, 20.046], [2.011, 4.982, 18.604], [7.621, 9.126, 16.095], [0.066, 3.22, 16.174], [6.418, 4.49, 23.706], [0.869, 1.631, 17.519], [7.627, 6.007, 18.033], [5.956, 8.586, 16.974], [1.982, 2.293, 14.721], [9.918, 4.489, 23.708], [3.904, 3.006, 14.128], [2.916, 4.49, 23.708], [2.816, 0.589, 16.5], [8.466, 7.14, 15.849], [7.549, 2.031, 15.319], [9.642, 9.746, 16.18], [4.896, 5.105, 11.955], [8.405, 3.907, 19.301], [8.92, 2.222, 17.226], [9.171, 8.604, 18.573], [0.608, 2.895, 13.146], [9.701, 0.536, 11.458], [2.914, 6.236, 20.112], [2.344, 8.618, 13.531], [4.116, 4.82, 14.987], [6.582, 9.786, 12.323], [0.077, 7.895, 16.794], [2.073, 5.601, 14.809], [9.475, 4.841, 16.777], [5.187, 0.154, 13.456], [3.524, 10.018, 14.705], [4.302, 2.567, 16.151]]}, "structure_after_r2SCAN": {"cell_angstrom": [10.5, 10.5, 29.0], "elements": "O Si O O O O Si O O O Si O O Si O O Si Si Si O O Si O O O Si Si O Si O O O Si O O Si Si O O Si O Si O Si O O O O Si Si O O Si O O Si O O Si O O O O O O O Si O O O Si O O O Hf O O O O O Hf O O Hf O O Hf O O O Hf O O O Hf O O O Hf O Hf O O O O O O O O O O O Hf O O Hf Hf Hf O O Hf O O Hf Hf Hf Hf Hf Hf Hf O O O Hf Hf Hf O O O O O O Hf O La O Lu O O La O O Lu O O Lu O O Lu Lu O Lu O O", "tags": "01001000101100110111010010110011010010011000100000010010000101110110111111221222111211221221211221211122211212222211212222212122211111112111121211111111111111111111", "positions_angstrom": [[7.891, 5.193, 6.43], [9.313, 1.754, 10.41], [6.822, 0.282, 8.16], [1.609, 0.13, 8.111], [1.535, 2.178, 10.429], [0.536, 1.276, 5.989], [8.693, 3.921, 7.094], [8.406, 7.182, 8.132], [2.592, 0.1, 10.451], [0.491, 7.145, 8.024], [8.816, 4.679, 10.204], [7.786, 1.807, 9.968], [2.058, 3.404, 5.48], [9.74, 7.282, 9.07], [9.661, 6.076, 10.21], [7.095, 8.828, 9.927], [4.563, 2.6, 8.369], [7.804, 5.666, 16.318], [3.195, 5.369, 11.865], [7.322, 4.878, 10.794], [5.439, 8.671, 7.863], [9.96, 9.367, 11.372], [3.94, 5.146, 5.342], [1.858, 6.798, 5.751], [2.872, 5.611, 10.27], [4.308, 0.776, 6.04], [6.018, 5.841, 11.058], [8.726, 8.576, 12.047], [6.03, 9.64, 9.014], [7.02, 7.79, 5.957], [2.674, 6.571, 12.815], [3.545, 1.628, 12.369], [7.302, 1.797, 8.426], [9.998, 8.703, 9.852], [4.41, 7.724, 5.596], [0.564, 7.515, 6.428], [7.178, 8.612, 11.55], [9.622, 7.086, 5.8], [4.414, 2.258, 5.292], [3.022, 1.627, 10.871], [0.78, 9.21, 12.213], [1.221, 1.483, 8.913], [6.127, 2.892, 8.467], [3.434, 6.524, 6.078], [1.46, 4.475, 16.552], [3.928, 3.719, 7.414], [5.436, 10.142, 5.683], [4.317, 1.161, 7.632], [8.194, 6.815, 6.551], [3.628, 3.622, 5.825], [8.135, 2.38, 7.142], [6.712, 4.555, 15.756], [0.884, 2.815, 6.41], [3.536, 6.479, 7.687], [10.098, 1.426, 9.049], [1.424, 10.497, 6.489], [8.848, 4.271, 8.655], [2.868, 0.084, 5.752], [5.616, 8.594, 6.247], [9.534, 3.34, 11.018], [0.703, 9.109, 6.17], [6.54, 7.14, 11.858], [2.462, 4.071, 12.564], [4.918, 10.207, 9.98], [10.112, 3.799, 6.321], [3.982, 2.462, 9.864], [3.746, 6.592, 9.278], [1.507, 2.741, 7.926], [5.31, 6.272, 9.649], [3.898, 9.083, 12.124], [3.652, 9.385, 10.587], [3.307, 8.1, 9.698], [0.058, 3.824, 18.92], [5.962, 8.309, 19.548], [9.522, 0.689, 21.974], [7.775, 10.073, 21.687], [9.307, 2.359, 14.457], [6.023, 9.751, 23.498], [7.773, 7.349, 21.494], [7.77, 2.099, 21.487], [7.744, 7.238, 19.366], [9.694, 0.924, 19.703], [7.261, 10.506, 17.532], [4.272, 8.603, 23.076], [9.137, 5.894, 19.877], [5.535, 2.28, 13.969], [0.771, 8.605, 23.079], [0.771, 4.826, 21.689], [3.823, 5.65, 17.776], [4.271, 10.074, 21.684], [7.771, 3.35, 23.073], [6.067, 5.817, 19.939], [7.772, 4.824, 21.687], [0.837, 6.882, 18.144], [9.317, 0.271, 17.776], [2.523, 2.058, 23.443], [2.526, 7.309, 23.452], [5.577, 3.333, 18.357], [6.022, 5.938, 21.978], [3.346, 8.579, 18.874], [4.429, 6.877, 19.332], [6.704, 0.047, 14.837], [4.27, 4.826, 21.688], [6.018, 7.31, 23.446], [6.021, 2.058, 23.441], [1.29, 7.6, 15.154], [2.637, 3.318, 19.096], [4.268, 7.35, 21.492], [2.486, 0.858, 19.882], [4.27, 2.1, 21.487], [9.518, 2.057, 23.446], [0.771, 10.075, 21.686], [2.521, 0.689, 21.972], [0.768, 7.352, 21.497], [4.174, 0.714, 17.862], [4.307, 2.071, 19.333], [7.773, 8.602, 23.078], [0.919, 2.051, 19.391], [2.52, 9.751, 23.499], [0.768, 2.102, 21.489], [4.27, 3.35, 23.073], [9.523, 9.749, 23.502], [9.519, 7.307, 23.455], [1.475, 8.277, 19.36], [9.521, 5.94, 21.981], [4.832, 4.316, 16.667], [0.77, 3.352, 23.075], [6.024, 0.687, 21.971], [2.52, 5.94, 21.98], [5.532, 9.857, 18.378], [0.164, 4.5, 14.251], [0.722, 9.513, 17.988], [5.83, 0.796, 19.865], [1.657, 4.993, 18.435], [7.319, 9.114, 15.969], [-0.216, 3.264, 16.056], [6.021, 4.498, 23.501], [0.531, 1.628, 17.345], [7.234, 5.974, 17.811], [5.634, 8.582, 16.807], [1.74, 2.225, 14.578], [9.521, 4.498, 23.503], [3.664, 2.982, 14.09], [2.52, 4.498, 23.503], [2.459, 0.544, 16.352], [8.143, 7.132, 15.654], [7.338, 2.063, 15.192], [9.333, 9.754, 15.998], [4.834, 5.122, 11.93], [7.998, 3.862, 19.14], [8.593, 2.257, 17.076], [8.771, 8.55, 18.32], [0.406, 2.9, 13.034], [9.655, 0.558, 11.44], [2.53, 6.26, 19.917], [2.271, 8.595, 13.455], [3.899, 4.837, 14.868], [6.506, 9.822, 12.27], [-0.254, 7.874, 16.567], [1.862, 5.617, 14.699], [9.201, 4.901, 16.583], [5.044, 0.177, 13.376], [3.374, 10.038, 14.612], [3.96, 2.626, 16.115]]}, "run_times": ["melt and quench of 2 cells with the learned potential PET-MAD, 64 runs (164 atoms): 2,063 to 4,478 s each on 4 vCPUs (AMD EPYC, Intel Xeon).", "r²SCAN relaxation, 128 runs (164 atoms): 134 to 1,118 s each on 16 vCPUs (AMD EPYC, Intel Xeon).", "HSE06 single point, 4 runs (164 atoms): 460 to 933 s each on 16 vCPUs (AMD EPYC, Intel Xeon)."]}